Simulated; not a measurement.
{"formula": "Ni6Ga2B", "space_group": "Fm-3m", "property": "optical response and colour of a metal", "method": {"name": "r²SCAN", "program": "dft", "known_error": "In our tests on 21 metals, its reflectance near 633 nm missed the measured one by 4 percentage points in the median, but by 19 to 28 in copper, TiN and AuAl₂, and in an earlier test by 38 in VN."}, "notes": ["The spectrum is that of independent particles, without local fields or spin–orbit coupling. The free electrons' damping isn't calculated, but taken as 0.1 eV. The transitions between bands are smeared by 0.1 eV, and their lifetimes, which would smooth peaks and dips, are left out.", "A reflectance is a flat surface's at normal incidence, and the colour is that of its mirror reflection in daylight. They and ε are means over polarisations. The film is free-standing and has that mean ε, and the sunlight is AM1.5G. The sphere is far smaller than the wavelength, and a value for a range is a mean over photon energy.", "The lowest plasmon is taken as the first energy at which ε₁ rises through zero with an ε₂ under 2, or under 5 if that zero is sharp. The strongest peak of energy loss can lie far higher. Over 8 eV ε₁ often grazes zero, so the plasmon can be many eV wide, and another zero could have counted. Its energy hasn't been tested against measurement."], "structure": {"cell": {"a": 7.282}, "sites": [["Ni", "24e", 0.2596, 0, 0], ["Ga", "8c", 0.25, 0.25, 0.25], ["B", "4a", 0, 0, 0]], "relaxed_in": "r²SCAN", "starting_structure": "a calculated one from the Alexandria database"}, "values": {"unscreened_plasma_energy_of_free_electrons_eV": 3.59, "lowest_plasmon_eV": 10.06, "interband_onset_eV": null, "reflectance_percent": {"450 nm": 42, "550 nm": 59, "633 nm": 64, "650 nm": 65}, "permittivity_at_633_nm": {"ε1": -9.4, "ε2": 16}, "interband_ε2": {"0.5 eV": 14, "0.75 eV": 56, "1 eV": 84, "1.25 eV": 44, "1.5 eV": 29, "2 eV": 15, "3 eV": 7.0, "5 eV": 8.8}, "plasmonic_quality_−ε1/ε2_at_633_nm": 0.6, "colour_CIELAB": {"L*": 81, "a*": 0, "b*": 16, "C*": 16}, "sunlight_absorbed_by_an_opaque_piece_percent": 38, "daylight_through_a_10_nm_film_percent": 33, "absorption_of_a_small_sphere_in_water_um2_per_um3": {"400 to 700 nm": 24, "700 to 1350 nm": 3.7}, "mean_interband_ε2_from_800_to_2500_nm": 49}, "ground_state": {"method": "r²SCAN", "program": "dft", "energy_above_hull_meV_per_atom": 21, "magnetic_order": "none"}, "notes_on_the_results": {"notes": ["The mean ε₁ first rises through zero at 0.49 eV, but with an ε₂ of 25 that is too damped to count as a plasmon. The lowest zero that is sharp, or has little loss, is the plasmon at 10.06 eV.", "Up to 8 eV, the mean ε₂ of the transitions between bands has local peaks of 86 at 1.0 eV, 12 at 4.2 eV and 12 at 6.0 eV. It is already over 1 at 0.3 eV, the lowest energy that is looked at, so no onset is given. A clear window, in which it stays under 1 just above the plasmon, is looked for only where the plasmon lies under 5 eV.", "Between 0.5 and 5 eV, a small sphere of it in water absorbs with its most prominent peak at 3.00 eV, where its cross-section for each volume is 38 μm² per μm³ and ε is −0.39 + 7.0i. The sphere's plasmon needs ε₁ near −3.5 and a small ε₂."]}, "run_times": {"this_property": ["r²SCAN single point with independent-particle optics (9 atoms, 9×9×9 k-mesh, 135 bands, k·p interpolation between the k-points): 55 s on 4 vCPUs (AMD EPYC)."]}}